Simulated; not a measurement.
{"formula": "Ni2FePdO6", "space_group": "R3", "property": "magnetic moments under pressure", "method": {"name": "r²SCAN+U (U = 2.4 eV on Ni and 2.5 eV on Fe), from cells of slightly less and more volume with the shape and atoms relaxed, at 0 K", "program": "dft", "known_error": "In our tests of r²SCAN on three strongly magnetic metals, the net moment's fall with pressure was within 12% of the measured one in two of them, but three times too small in YFe₂, and in 29 crystals whose d ln m/d ln V was 1 or more, another meta-GGA found no magnetic order in half, and typically differed by a factor of two in the rest."}, "notes": ["The remaining notes are on the crystal's structure and ground state.", "r²SCAN+U can choose the wrong magnetic order, or give one to a crystal that really has none."], "caution": "The crystal's structure or ground state is in some doubt; see the notes after the results.", "structure": {"cell": {"a": 5.042, "c": 13.654}, "sites": [["Ni", "3a", 0, 0, 0], ["Ni", "3a", 0, 0, 0.2986], ["Fe", "3a", 0, 0, 0.5023], ["Pd", "3a", 0, 0, 0.8018], ["O", "9b", 0.003, 0.305, 0.3977], ["O", "9b", 0.0286, 0.6658, 0.5649]], "relaxed_in": "r²SCAN+U (U = 2.4 eV on Ni and 2.5 eV on Fe)", "starting_structure": "a calculated one, made by putting other elements into a structure from the Materials Project or the Crystallography Open Database and relaxing it with the learned potential PET-OMat"}, "values": {"log_moment_slope_with_log_volume": 0.48, "hydrostatic_bulk_modulus_GPa": 197}, "ground_state": {"method": "r²SCAN+U", "program": "dft", "energy_above_hull_meV_per_atom": 55, "magnetic_order": "ferrimagnetic", "kind_of_order_is_decided_in_this_method": false}, "notes_on_the_results": {"notes": ["With 2% less and more volume (steps of 0.02 in ln V), and the shape and atoms relaxed, in the same magnetic order, the pressure changes by +4.12 and −3.75 GPa, which is a bulk modulus of 197 GPa. Each 1% of volume changes a by 0.30% and c by 0.41%.", "The integral of the spin density's size, which is 0.82 μB per atom, changes by −0.96% when squeezed and by +0.95% when stretched, so d ln m/d ln V is 0.48. The net moment doesn't change.", "The remaining notes are on the crystal's structure and ground state.", "The magnetic order is undecided, since the lowest states are too close to rank with confidence.", "Against the structure on which the magnetic orders were first compared, the lowest one's relaxation shifts atoms by up to 0.08 Å.", "The Fe ions lie on a symmetry axis and, by a rough count from the net moment, may have their d level partly filled, and no run started from a Jahn–Teller distortion that alternates from ion to ion. So r²SCAN+U could have missed a gap that needs such a distortion, or an order of the orbitals or charges.", "The crystal comes out as a metal with its U, which suits insulators: a U favours moments, and an order of charges or orbitals that would open a gap can be missed."]}, "run_times": {"this_property": ["r²SCAN+U relaxation in a fixed cell, 5 runs (10 atoms, 10×10×10 k-mesh, spin-polarised): from 42 s (3 steps) to 74 s (4 steps) on 16 vCPUs (AMD EPYC), summing to 4.8 min."]}}